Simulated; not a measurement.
{"formula": "CsHgAsS3", "space_group": "P2_1/c", "property": "refractive index and optical absorption", "method": {"name": "r²SCAN+rVV10 by independent particles, moved to HSE06's gap, without excitons, local fields, phonons or spin–orbit coupling", "program": "dft", "known_error": "In our tests on 54 crystals with direct gaps over 1.2 eV, it missed the refractive index measured below the gap by 3% on average, while Abbe numbers were about a quarter too high, and absorption near the edge was often only half the measured."}, "notes": ["Local fields, which are strong in a molecule or a molecular ion, would lower the index most along its bonds, and can halve the birefringence. If p, d or f levels of Hg form a band edge, spin–orbit coupling mixes them, which can brighten a weak or forbidden transition, though not one that parity forbids, and can shrink the spread between polarisations.", "The onsets share the error of HSE06's gap. In our tests on 150 semiconductors to which it gave 1 to 4 eV, HSE06 missed the measured gap by 0.3 eV on average, and was up to about 1 eV too narrow in ionic ones.", "The remaining notes are on the crystal's structure and ground state.", "The gap in r²SCAN+rVV10 is typically 20 to 30% too narrow, by our tests."], "structure": {"cell": {"a": 10.092, "b": 6.66, "c": 13.971, "beta": 131.58}, "sites": [["Cs", "4e", 0.1157, 0.2128, 0.181], ["Hg", "4e", 0.4843, 0.1523, 0.1371], ["As", "4e", 0.3997, 0.6422, 0.0332], ["S", "4e", 0.2188, 0.1105, 0.4809], ["S", "4e", 0.2558, 0.6972, 0.346], ["S", "4e", 0.3357, 0.6543, 0.6306]], "relaxed_in": "r²SCAN+rVV10", "starting_structure": "a measured one from the Crystallography Open Database"}, "values": {"refractive_index_at_long_wavelengths": 2.31, "electronic_permittivity": 5.33, "refractive_index_at_589_nm": 2.46, "refractive_index_at_589_nm_by_polarisation": {"nearly perpendicular to the bc plane": 2.3, "at 10° from c": 2.52, "along b": 2.56}, "birefringence_at_long_wavelengths": 0.193, "birefringence_at_589_nm": 0.26, "abbe_number": 9.7, "onset_of_direct_absorption_at_1_per_μm_eV": 2.92, "onset_above_band_gap_eV": 0.06, "onset_of_direct_absorption_at_10_per_μm_eV": 3.34, "direct_absorption_at_589_nm_per_μm": 0, "efficiency_of_an_ideal_solar_cell_0.5_μm_thick_by_direct_absorption_percent": 5.5}, "ground_state": {"method": "r²SCAN+rVV10", "program": "dft", "energy_above_hull_meV_per_atom": 0, "magnetic_order": "none"}, "notes_on_the_results": {"notes": ["Every transition is moved up by 0.59 eV, which makes the least direct gap 2.86 eV, as in HSE06. That is also its band gap.", "The transition across r²SCAN+rVV10's least direct gap, at Γ, is weak: its Kane energy 2|p|²/m is 0.53 eV, as a mean over polarisations. That is summed over the 2 transitions within about 0.03 eV of the lowest. The first transition at that point whose mean Kane energy is 1 eV or more lies 0.08 eV higher.", "Some polarisation reaches 1 per μm at 2.88 eV, and at 3.08 eV all of them do, a spread of 0.20 eV. The first polarisation lies at 60° from a and the last at 19° from c, 89° apart.", "Up to 10 eV, the mean ε₂, smoothed by 0.1 eV, has peaks of 4.8 at 3.9 eV, 6.5 at 5.0 eV and 7.0 at 7.3 eV.", "Sunlight (AM1.5G) offers 2.6 mA/cm² above the band gap of 2.86 eV, of which a film 500 nm thick on a mirror, with no reflection at its front, absorbs 2.3. With only the radiative loss of a perfect absorber with that gap, a film's efficiency would be 5.5%."]}, "run_times": {"this_property": ["HSE06 single point with band energies (24 atoms, 18 k-points, bands at 7 k-points): 44 s on 32 vCPUs (AMD EPYC).", "r²SCAN+rVV10 single point with independent-particle optics (24 atoms, 24 k-points, 12-point k-mesh for the optics, 248 bands, k·p interpolation between the k-points): 40 s on 16 vCPUs (AMD EPYC).", "r²SCAN+rVV10 single point with independent-particle optics (24 atoms, 24 k-points, 1 k-point for the optics, 45 empty bands): 27 s on 16 vCPUs (AMD EPYC).", "Together these used 41 vCPU-minutes."]}}